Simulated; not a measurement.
{"formula": "PuPt2In7", "space_group": "I4/mmm", "property": "electric field gradients and quadrupole couplings", "method": {"name": "r²SCAN", "program": "our DFT code", "known_error": "In our tests on 74 crystals, none a known magnet or with a U, 83 quadrupole couplings lay typically 10% from the measured ones, but small ones can be far off, and in four salts with nearly degenerate d orbitals Fe's Mössbauer splittings were mostly 1.6 to 3 times too large."}, "notes": ["The gradients are for atoms at rest. Vzz is the tensor's principal value of largest size. A coupling is the size of eQVzz/h, for the isotope's tabulated quadrupole moment Q (Stone, IAEA, INDC(NDS)-0833, 2021). A site's number counts its element's sites in the structure's order. The gradients are calculated with harder PAW data than usual, which can change the gradients at elements other than Pt by about a tenth.", "Spin–orbit coupling is left out, which can move the gradients at and beside Pu, Pt and In. In our tests it moved some heavy elements' by next to nothing, and Bi's in Bi₂Se₃ by over half.", "The gradient at Pt is what is left of large parts that cancel. In our repeats of gradients over 0.3 × 10²¹ V/m² that passed our other checks, our DFT code's and VASP's sizes differed by over a quarter at 3 of 36 sites of Pd and 12 of 55 of Pt.", "The gradients are those of the magnetic state, whose order, uneven filling of the orbitals or slight distortion can give a site a gradient or an asymmetry that the structure's symmetry forbids. Where it makes a site's atoms differ, the largest is given. An NQR line leaves out the hyperfine field of that order, which would split it.", "The remaining notes are on the crystal's structure and ground state.", "A partly filled 5f shell has several states in r²SCAN, and a calculation can end in one that is up to 0.1 eV per atom above the lowest, with another gap and another ranking of the magnetic orders. In our tests, r²SCAN's volumes for metals with moments on plutonium ran from 6% too small to 10% too large.", "The ground state's moments on plutonium are the spins alone, without the orbital moments that spin–orbit coupling brings. The real moments on plutonium, and their order, may be quite different, and in many such metals they vanish.", "DFT can miss strong correlation in the 5f bands of plutonium, so the real states at the Fermi level may be quite different.", "r²SCAN can give a metal moments that are too large, or that the real one lacks, and can choose the wrong order."], "caution": "Some of these results are doubtful; see the notes after them.", "values": {"sites": {"Pu": {"Vzz_1e21_V_per_m2": null}, "In1": {"Vzz_1e21_V_per_m2": 18.1, "asymmetry": 0.02, "isotope": "115In", "quadrupole_coupling_size_MHz": 337, "highest_NQR_line_MHz": 56.2}, "In2": {"Vzz_1e21_V_per_m2": 0.71, "asymmetry": 0.03, "isotope": "115In", "quadrupole_coupling_size_MHz": 13.3, "highest_NQR_line_MHz": 2.22}, "In3": {"Vzz_1e21_V_per_m2": 8.55, "asymmetry": 0.15, "isotope": "115In", "quadrupole_coupling_size_MHz": 160, "highest_NQR_line_MHz": 26.6}}}, "structure": {"cell": {"a": 4.521, "c": 23.063}, "sites": [["Pu", "2a", 0, 0, 0], ["Pt", "4e", 0, 0, 0.3183], ["In", "2b", 0, 0, 0.5], ["In", "4d", 0, 0.5, 0.25], ["In", "8g", 0, 0.5, 0.1094]], "relaxed_in": "r²SCAN", "starting_structure": "a calculated one from the Materials Project"}, "ground_state": {"method": "r²SCAN", "program": "our DFT code", "energy_above_hull_meV_per_atom": 87, "magnetic_order": "antiferromagnetic"}, "notes_on_the_results": {"notes": ["In 10²¹ V/m², Vzz comes out as +16.9 (asymmetry 0.04) at Pu. That isn't given as a value, since the f shell may be partly filled, and this calculation can't be relied on for which of its orbitals are filled.", "At Pt, a coarser mesh of k-points changes the gradient by 13%.", "By Löwdin's projections, Pt's d orbitals hold 9.12 electrons, and dxy + dx²−y² − (dxz + dyz)/2 − dz² is −0.01, with z along the axis of Vzz. These counts move charge from anions to cations, so they compare only between sites with like neighbours, and to about 0.03 electron. A positive imbalance makes Vzz more positive, but uneven p orbitals, which aren't counted, often outweigh it.", "At In1, In2 and In3, a coarser mesh of k-points may change the gradient by up to a quarter, or by 0.04 × 10²¹ V/m² where it is small.", "The remaining notes are on the crystal's structure and ground state.", "Another structure of this formula, in space group I4/mmm too but with its atoms arranged differently, lies 73 meV per atom below the crystal."]}, "run_times": {"this_property": ["Our DFT code, r²SCAN single point with electric field gradients, 2 runs (20 atoms, spin-polarised, 800 eV cutoff): 4.5 min (400 k-points) and 19 min (216 k-points) on 32 vCPUs.", "Our DFT code, r²SCAN single point (20 atoms, 216 k-points, spin-polarised): 2.1 min on 16 vCPUs (AMD EPYC).", "Together these used 13 vCPU-hours."]}}